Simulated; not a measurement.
{"formula": "ZrTi2O6", "space_group": "P1", "property": "Pockels effect", "method": {"name": "r²SCAN perturbation theory for χ⁽²⁾, the Raman tensors, the Born charges and the vibrations at Γ, in a clamped cell at 0 K and at low optical frequency", "program": "The DFT code, with our own scripts for combining those by Veithen, Gonze and Ghosez's formula", "known_error": "In our tests on ten bulk crystals with gaps over 1.5 eV in r²SCAN, a main entry was typically 16% from the measured one and 0.6 to 1.3 times it, but three or four times off against films of AlN and GaN, and other entries were rougher."}, "notes": ["r is in Voigt's notation, with x along a, y along b and z normal to both. Symmetry gives the entries that aren't listed, and all change sign in the inverted crystal.", "Each largest value is over all polarisations of the light and directions of the field. The field's sense, which isn't given, is the one that makes r positive, and its parts' signs follow that.", "A field E changes the refractive index n by −n³rE/2.", "The electrons' and the ions' parts are given for the six largest entries only.", "The remaining notes are on the crystal's structure and ground state.", "In a wide-gap oxide of Ti, V, Nb, Ta, Mo or W, the gap in r²SCAN is typically 0 to 15% below the measured edge of absorption, by our tests."], "values": {"largest_r_pm_per_V": 4.14, "largest_n3r_pm_per_V": 57.6, "largest_n3r_over_the_permittivity_along_the_field_pm_per_V": 0.95, "of_the_largest_r": {"light_polarised": "at θ = 48° from z and φ = −62° from x", "field": "at θ = 63° from z and φ = −2° from x", "electrons_part_pm_per_V": 0.16, "ions_part_pm_per_V": 3.98, "clamped_permittivity_along_the_field": 63.7, "vibrations_that_give_most": [{"frequency_cm-1": 148, "part_pm_per_V": 1.48, "kinetic_energy": "48% on Ti, 27% on Zr and 25% on O"}, {"frequency_cm-1": 132, "part_pm_per_V": 1.17, "kinetic_energy": "48% on Ti, 41% on Zr and 12% on O"}]}, "of_the_largest_n3r_over_the_permittivity": {"light_polarised": "at θ = 50° from z and φ = −48° from x", "field": "at θ = 59° from z and φ = −44° from x", "refractive_index": 2.418, "r_pm_per_V": 3.32, "electrons_part_pm_per_V": 0.17, "ions_part_pm_per_V": 3.15, "clamped_permittivity_along_the_field": 49.1, "vibrations_that_give_most": [{"frequency_cm-1": 148, "part_pm_per_V": 0.99, "kinetic_energy": "48% on Ti, 27% on Zr and 25% on O"}, {"frequency_cm-1": 132, "part_pm_per_V": 0.86, "kinetic_energy": "48% on Ti, 41% on Zr and 12% on O"}]}, "r_pm_per_V": {"r63": 2.9, "r41": 2.86, "r11": -1.32, "r21": -1.27, "r31": -1.04, "r33": -0.98, "r13": -0.76, "r61": -0.44, "r12": -0.43, "r51": -0.42, "r23": 0.34, "r52": 0.29, "r53": -0.16, "r62": -0.14, "r43": 0.12, "r32": -0.11, "r22": -0.03, "r42": -0.02}, "electrons_parts_pm_per_V": {"r63": 0.14, "r41": 0.14, "r11": 0.01, "r21": -0.03, "r31": 0.0, "r33": -0.04}, "ions_parts_pm_per_V": {"r63": 2.77, "r41": 2.72, "r11": -1.33, "r21": -1.24, "r31": -1.05, "r33": -0.93}, "refractive_indices_for_light_polarised": {"at θ = 89° from z and φ = −90° from x": 2.31, "at θ = 9° from z and φ = 8° from x": 2.471, "at θ = 81° from z and φ = 180° from x": 2.506}}, "structure": {"cell": {"a": 4.721, "b": 5.544, "c": 15.002, "alpha": 89.94, "beta": 88.8, "gamma": 89.93}, "sites": [["Zr", "1a", 0, 0, 0], ["Zr", "1a", 0.0108, 0.9789, 0.3289], ["Zr", "1a", 0.4954, 0.1112, 0.5041], ["Zr", "1a", 0.9803, 0.595, 0.8342], ["Ti", "1a", 0.4764, 0.489, 0.664], ["Ti", "1a", 0.5022, 0.4764, 0.3324], ["Ti", "1a", 0.4988, 0.4731, 1.0024], ["Ti", "1a", 0.4814, 0.123, 0.8305], ["Ti", "1a", 0.5136, 0.1151, 0.1677], ["Ti", "1a", 0.9873, 0.6203, 0.5009], ["Ti", "1a", 1.0081, 0.6047, 0.1646], ["Ti", "1a", 0.9811, 0.9838, 0.6707], ["O", "1a", 0.186, 0.9127, 0.5623], ["O", "1a", 0.2023, 0.6887, 0.7183], ["O", "1a", 0.2315, 0.6754, 0.0566], ["O", "1a", 0.2268, 0.9047, 0.8852], ["O", "1a", 0.2505, 0.9011, 0.2165], ["O", "1a", 0.2469, 0.6807, 0.3939], ["O", "1a", 0.226, 0.1918, 0.7287], ["O", "1a", 0.2728, 0.4139, 0.2248], ["O", "1a", 0.2549, 0.421, 0.5584], ["O", "1a", 0.2598, 0.3918, 0.9027], ["O", "1a", 0.29, 0.1973, 0.3887], ["O", "1a", 0.309, 0.1849, 0.0624], ["O", "1a", 0.6663, 0.4175, 0.7723], ["O", "1a", 0.7154, 0.1908, 0.2729], ["O", "1a", 0.7207, 0.2028, 0.9309], ["O", "1a", 0.713, 0.1907, 0.6181], ["O", "1a", 0.7413, 0.4151, 0.4414], ["O", "1a", 0.7562, 0.4023, 0.1044], ["O", "1a", 0.7387, 0.686, 0.6071], ["O", "1a", 0.7535, 0.6922, 0.949], ["O", "1a", 0.7458, 0.9162, 0.7766], ["O", "1a", 0.7807, 0.9062, 0.117], ["O", "1a", 0.7817, 0.6683, 0.2739], ["O", "1a", 0.7845, 0.8968, 0.443]], "relaxed_in": "r²SCAN", "starting_structure": "a calculated one from the Materials Project"}, "ground_state": {"method": "r²SCAN", "program": "dft", "energy_above_hull_meV_per_atom": 32, "magnetic_order": "none"}, "notes_on_the_results": {"notes": ["The electrons' response keeps r²SCAN's own gap, which is about 3.2 eV on its k-mesh, though a mesh can miss the band edges. The cell is clamped, as above its acoustic resonances, so the part that a piezoelectric strain adds is left out.", "The product n³r is largest for about the same light and field as r."]}, "run_times": {"this_property": ["r²SCAN DFPT Raman tensors and χ⁽²⁾ with their ground state (36 atoms, 12 k-points, 40-point k-mesh for the density and further k-points of its own for the field's response): 5.2 min on 16 vCPUs (Intel Xeon).", "r²SCAN DFPT Γ-point phonons, permittivity and Born charges with their ground state (36 atoms, 24 k-points, further k-points of its own for the field's response): 8 s on one H100 GPU.", "Together these used 83 vCPU-minutes and 8 s of an H100."]}}